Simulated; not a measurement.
{"formula": "CsRb2YI6", "space_group": "R3", "property": "relaxed structure and formation energy", "method": {"name": "r²SCAN+rVV10", "program": "our DFT code"}, "notes": ["A learned potential took the relaxation's first steps, and DFT finished it. No distortion of lower symmetry was looked for, except any that an order of spins or orbitals brings, so the crystal may be unstable against one.", "The values with spin–orbit coupling rest on a further run, with no atom moved. All the others leave it out. In our tests on six compounds, our DFT code and VASP differed by 0.01 eV per atom on average in the coupling's effect on the formation energy.", "The hull is built from a list of measured and predicted phases of these elements, in the same method. Most of those were relaxed by a learned potential and then loosely by DFT, which in a few left the potential's cell as it was.", "In our tests the cohesive energies of 22 transition metals missed by 0.4 eV per atom on average, and a compound carries its elements' errors in proportion.", "A label such as Rb1 counts that element's sites, in the structure's order.", "The formation energy is relative to bcc Cs, bcc Rb, hcp Y (ferromagnetic in r²SCAN+rVV10, unlike the real metal; the moments lower that metal by about 40 meV per Y atom) and solid I₂.", "Our list of phases has no other structure of this formula, so none was compared.", "The gap of a halide in r²SCAN+rVV10 is typically 25 to 35% too narrow, by our tests.", "With spin–orbit coupling a gap in r²SCAN+rVV10 is usually too narrow, so it needn't be nearer the real one than the gap without."], "structure": {"cell": {"a": 9.007, "c": 22.011}, "sites": [["Cs", "3a", 0, 0, 0], ["Rb", "3a", 0, 0, 0.206], ["Rb", "3a", 0, 0, 0.7269], ["Y", "3a", 0, 0, 0.5138], ["I", "9b", 0.0001, 0.7326, 0.598], ["I", "9b", 0.0735, 0.3687, 0.1042]], "relaxed_in": "r²SCAN+rVV10", "before_relaxation": {"source": "a calculated one from the Alexandria database", "space_group": "R3", "cell": {"a": 9.064, "c": 23.526}, "sites": [["Cs", "3a", 0, 0, 0], ["Rb", "3a", 0, 0, 0.2015], ["Rb", "3a", 0, 0, 0.714], ["Y", "3a", 0, 0, 0.5098], ["I", "9b", 0.0101, 0.7374, 0.5892], ["I", "9b", 0.07, 0.3697, 0.105]]}}, "values": {"formation_energy_eV_per_atom": -1.665, "energy_above_hull_meV_per_atom": 63, "cohesive_energy_eV_per_atom": 3.22, "band_gap_eV": 4.01, "gap_is_direct": true, "least_direct_gap_eV": 4.01, "density_g_per_cm3": 3.72, "volume_Å3_per_atom": 51.54, "magnetic_order": "none", "formation_energy_with_spin_orbit_eV_per_atom": -1.649, "band_gap_with_spin_orbit_eV": 3.73, "least_direct_gap_with_spin_orbit_eV": 3.73, "dimensions_of_bonding": 3, "is_polar": true, "nearest_neighbours_Å": {"Y–I": 3.04, "Rb–I": 3.58, "Cs–I": 3.66}, "neighbours": {"Cs": "6 I (3 at 3.66 and 3 at 3.81 Å) [CsI₆ octahedron, angles 82 to 104°]", "Rb1": "6 I (3 at 3.58 and 3 at 3.78 Å)", "Rb2": "6 I (3 at 3.65 and 3 at 3.72 Å)", "Y": "6 I at 3.04 Å [YI₆ octahedron, angles 87 to 94°]", "I1": "1 Y at 3.04 Å, 2 Rb at 3.58 and 3.72 Å and 1 Cs at 3.66 Å", "I2": "1 Y at 3.04 Å, 2 Rb at 3.65 and 3.78 Å and 1 Cs at 3.81 Å"}, "lowest_mixture_of_other_formulas": [{"formula": "Rb3YI6", "space_group": "P4_2/m", "share_of_atoms": 0.667, "formation_energy_eV_per_atom": -1.706, "structure_is_by_analogy": true}, {"formula": "Cs3YI6", "space_group": "P4_2/m", "share_of_atoms": 0.333, "formation_energy_eV_per_atom": -1.773, "structure_is_by_analogy": true}], "energy_above_that_mixture_meV_per_atom": 63}, "notes_on_the_results": {"notes": ["No moments survive from a start with parallel spins.", "The band gap is direct, at Γ."], "on_the_method": {"known_error": "On compounds with a large volume per atom in our tests, it missed measured formation enthalpies by 0.06 eV per atom and volumes by 1.7% on average. Its competing phases and elements may have used any of our builds. Put on one zero, their energies agreed within 0.13 meV per atom in nine of ten, but about one magnetic run in fifty ended in another state."}}, "run_times": {"relaxation_and_ground_state": ["The learned potential PET-MAD, first guess at the structure, which DFT may not use (10 atoms): 12 s on 4 vCPUs (AMD EPYC).", "Our DFT code, r²SCAN+rVV10 single point, 2 runs (10 atoms, 16 k-points): 17 s and 32 s (spin-polarised) on 4 vCPUs (Intel Xeon).", "Our DFT code, r²SCAN+rVV10 relaxation (10 atoms, 16 k-points, 7 steps): 44 s on 4 vCPUs (Intel Xeon).", "Our DFT code, r²SCAN+rVV10 relaxation (10 atoms, 80 k-points, 2 steps): 5 s on 16 vCPUs (AMD EPYC).", "Our DFT code, r²SCAN+rVV10 single point with band energies (10 atoms, 16 k-points, bands at 43 k-points): 11 s on 16 vCPUs (Intel Xeon).", "Our DFT code, r²SCAN+rVV10 single point with band energies (10 atoms, 16 k-points, bands at 26 k-points): 48 s on 4 vCPUs (Intel Xeon).", "Our DFT code, r²SCAN+rVV10+SOC single point with band energies, 2 runs (10 atoms, 16 k-points): 7 s (bands at 8 k-points) and 7 s (with a search for the band edges over many further k-points) on 16 vCPUs (AMD EPYC).", "Together these used 18 vCPU-minutes."]}}